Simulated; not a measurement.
{"material": "amorphous Ca₀.₅Si₀.₅O₀.₉₁N₀.₃₉ on GaN", "family": "amorphous insulators on GaN and silicon carbide", "design": {"channel": "GaN", "host": "Si", "guest": "Ca", "share": 0.5, "nitrogen": 0.3}, "what": "one periodic stack of amorphous Ca₀.₅Si₀.₅O₀.₉₁N₀.₃₉ and GaN(0001), with two interfaces", "formula": "Ca27Ga120H18N144O54Si27", "method": "Quenched from the melt with the learned potential PET-MAD, and partly relaxed in r²SCAN with the channel's inner planes held. The barriers use this stack's line-up, HSE06 edges for the channel, and dielectric-dependent PBE0 edges for the vibrating glass. The channel is two mirrored halves, whose backs are capped with hydrogen and face each other across a gap.", "check_against_measurements": {"summary": "Barriers for holes were compared with 18 photoemission values from three groups, mostly of simple oxides on GaN. A change of insulator within one group's values was 0.63 eV off, against 1.03 eV for predicting no change, but among the metal oxides alone it was hardly better than predicting no change. Barriers for electrons failed the same check (1.6 eV off, no better than no change), and oxynitrides, the interface's own dipole and the other properties are unchecked.", "properties": {"barrier for holes": {"bar": "missed, with an error in a change of 0.63 eV, where 0.5 was allowed and predicting no change gives 1.03", "least_change_taken_as_resolved": "0.65 eV"}}, "failed": {"barrier for electrons": "an error in a change of 1.63 eV, against a bar of 0.50 and 1.60 for predicting no change"}}, "known_limit": "Against 12 measured cases on GaN and SiC, ten of this method's conduction edges were within about 0.8 eV, as often high as low. MgO's was about 3 eV too low, and that of an oxide of Al and Ti 1.5 eV too high. So a change in the barrier for electrons between insulators was no better than predicting none.", "caveats": ["By our own rule, a cell is partly crystallised if its cations' strongest Bragg peak is over half a perfect crystal's. Glassy ones have 0.15 to 0.4 of it, and some lie between.", "The hybrid's gaps of these glasses can miss those of real films by about 2 eV either way. Silica's is 9.9 eV against a measured 8.9 (Afanas'ev and Stesmans, 2000), and MgO's barriers on GaN are 2.3 eV for holes and 0.1 for electrons, against a measured 1.2 and 2.8 (Supardan and colleagues, 2019)."], "against_photoemission": "This very pair wasn't compared. In the check's SiO₂ on GaN, the barrier for holes is within 0.1 eV of the median of 2 series of measurements (whose values span 1.2 eV). Nitrogen moves the valence edge, and this design may miss by another amount.", "quench_ps": 13.8, "partly_crystallised": false, "strongest_bragg_peak_of_the_cations": 0.198, "barriers_ev": {"electrons": 2.509, "holes": -0.277}, "r2scan_gap_at_one_k_point_ev": 0.762, "largest_force_left_ev_angstrom": 0.046, "structure_from_learned_potential": {"lattice_angstrom": [[9.567, 5.524, 0.0], [-9.567, 5.524, 0.0], [0.0, 0.0, 48.636]], "sites_fractional": [["Ga", 0.9928, 0.4994, 0.5767], ["Ga", 0.1672, 0.8341, 0.5799], ["Ga", 0.9994, 0.9964, 0.5753], ["Ga", 0.1593, 0.3256, 0.5774], ["Ga", 0.326, 0.659, 0.5801], ["Ga", 0.3323, 0.1671, 0.5792], ["Ga", 0.4912, 0.4921, 0.5741], ["Ga", 0.6654, 0.8303, 0.5761], ["Ga", 0.5036, 0.9985, 0.5758], ["Ga", 0.6649, 0.3333, 0.5707], ["Ga", 0.8304, 0.6624, 0.5767], ["Ga", 0.8342, 0.1653, 0.5769], ["N", 0.1641, 0.6652, 0.5655], ["N", 0.3362, 0.001, 0.5651], ["N", 0.165, 0.1633, 0.5631], ["N", 0.3234, 0.4961, 0.5634], ["N", 0.4946, 0.8258, 0.5648], ["N", 0.4949, 0.3293, 0.5617], ["N", 0.663, 0.6628, 0.5645], ["N", 0.8308, 0.9957, 0.5629], ["N", 0.6679, 0.1637, 0.5627], ["N", 0.834, 0.5029, 0.5614], ["N", 0.9983, 0.8285, 0.5645], ["N", 0.9972, 0.3339, 0.5643], ["Ga", 0.167, 0.6671, 0.5246], ["Ga", 0.3333, 0.0007, 0.5244], ["Ga", 0.1673, 0.1668, 0.5235], ["Ga", 0.3308, 0.4998, 0.5236], ["Ga", 0.4985, 0.8315, 0.5239], ["Ga", 0.4977, 0.332, 0.5224], ["Ga", 0.6667, 0.6663, 0.5235], ["Ga", 0.8333, 0.9996, 0.5231], ["Ga", 0.6671, 0.1651, 0.5227], ["Ga", 0.8349, 0.5016, 0.5221], ["Ga", 0.0005, 0.8326, 0.5239], ["Ga", 0.0001, 0.3336, 0.5237], ["N", 0.0, 0.5, 0.5103], ["N", 0.1667, 0.8333, 0.5103], ["N", 0.0, 0.0, 0.5103], ["N", 0.1667, 0.3333, 0.5103], ["N", 0.3333, 0.6667, 0.5103], ["N", 0.3333, 0.1667, 0.5103], ["N", 0.5, 0.5, 0.5103], ["N", 0.6667, 0.8333, 0.5103], ["N", 0.5, 0.0, 0.5103], ["N", 0.6667, 0.3333, 0.5103], ["N", 0.8333, 0.6667, 0.5103], ["N", 0.8333, 0.1667, 0.5103], ["Ga", 0.0, 0.5, 0.4701], ["Ga", 0.1667, 0.8333, 0.4701], ["Ga", 0.0, 0.0, 0.4701], ["Ga", 0.1667, 0.3333, 0.4701], ["Ga", 0.3333, 0.6667, 0.4701], ["Ga", 0.3333, 0.1667, 0.4701], ["Ga", 0.5, 0.5, 0.4701], ["Ga", 0.6667, 0.8333, 0.4701], ["Ga", 0.5, 0.0, 0.4701], ["Ga", 0.6667, 0.3333, 0.4701], ["Ga", 0.8333, 0.6667, 0.4701], ["Ga", 0.8333, 0.1667, 0.4701], ["N", 0.1667, 0.6667, 0.4569], ["N", 0.3333, 1.0, 0.4569], ["N", 0.1667, 0.1667, 0.4569], ["N", 0.3333, 0.5, 0.4569], ["N", 0.5, 0.8333, 0.4569], ["N", 0.5, 0.3333, 0.4569], ["N", 0.6667, 0.6667, 0.4569], ["N", 0.8333, 1.0, 0.4569], ["N", 0.6667, 0.1667, 0.4569], ["N", 0.8333, 0.5, 0.4569], ["N", 0.0, 0.8333, 0.4569], ["N", 1.0, 0.3333, 0.4569], ["Ga", 0.1667, 0.6667, 0.4167], ["Ga", 0.3333, 1.0, 0.4167], ["Ga", 0.1667, 0.1667, 0.4167], ["Ga", 0.3333, 0.5, 0.4167], ["Ga", 0.5, 0.8333, 0.4167], ["Ga", 0.5, 0.3333, 0.4167], ["Ga", 0.6667, 0.6667, 0.4167], ["Ga", 0.8333, 1.0, 0.4167], ["Ga", 0.6667, 0.1667, 0.4167], ["Ga", 0.8333, 0.5, 0.4167], ["Ga", 0.0, 0.8333, 0.4167], ["Ga", 1.0, 0.3333, 0.4167], ["N", 0.0, 0.5, 0.4035], ["N", 0.1667, 0.8333, 0.4035], ["N", 0.0, 0.0, 0.4035], ["N", 0.1667, 0.3333, 0.4035], ["N", 0.3333, 0.6667, 0.4035], ["N", 0.3333, 0.1667, 0.4035], ["N", 0.5, 0.5, 0.4035], ["N", 0.6667, 0.8333, 0.4035], ["N", 0.5, 0.0, 0.4035], ["N", 0.6667, 0.3333, 0.4035], ["N", 0.8333, 0.6667, 0.4035], ["N", 0.8333, 0.1667, 0.4035], ["Ga", 0.0, 0.5, 0.3633], ["Ga", 0.1667, 0.8333, 0.3633], ["Ga", 0.0, 0.0, 0.3633], ["Ga", 0.1667, 0.3333, 0.3633], ["Ga", 0.3333, 0.6667, 0.3633], ["Ga", 0.3333, 0.1667, 0.3633], ["Ga", 0.5, 0.5, 0.3633], ["Ga", 0.6667, 0.8333, 0.3633], ["Ga", 0.5, 0.0, 0.3633], ["Ga", 0.6667, 0.3333, 0.3633], ["Ga", 0.8333, 0.6667, 0.3633], ["Ga", 0.8333, 0.1667, 0.3633], ["N", 0.1667, 0.6667, 0.3501], ["N", 0.3333, 1.0, 0.3501], ["N", 0.1667, 0.1667, 0.3501], ["N", 0.3333, 0.5, 0.3501], ["N", 0.5, 0.8333, 0.3501], ["N", 0.5, 0.3333, 0.3501], ["N", 0.6667, 0.6667, 0.3501], ["N", 0.8333, 1.0, 0.3501], ["N", 0.6667, 0.1667, 0.3501], ["N", 0.8333, 0.5, 0.3501], ["N", 0.0, 0.8333, 0.3501], ["N", 1.0, 0.3333, 0.3501], ["H", 0.3333, 1.0, 0.3292], ["H", 0.1667, 0.1667, 0.3292], ["H", 0.3333, 0.5, 0.3292], ["H", 0.5, 0.8333, 0.3292], ["H", 0.6667, 0.6667, 0.3292], ["H", 0.6667, 0.1667, 0.3292], ["H", 0.8333, 0.5, 0.3292], ["H", 0.0, 0.8333, 0.3292], ["H", 1.0, 0.3333, 0.3292], ["Ga", 0.002, 0.5003, 0.0002], ["Ga", 0.1676, 0.833, 0.0063], ["Ga", 0.0036, 0.0039, 0.9972], ["Ga", 0.1689, 0.3384, 0.0032], ["Ga", 0.333, 0.6655, 0.9983], ["Ga", 0.3327, 0.1802, 0.9975], ["Ga", 0.5005, 0.5045, 0.0006], ["Ga", 0.6665, 0.8353, 0.9999], ["Ga", 0.5009, 0.9972, 0.001], ["Ga", 0.6718, 0.3408, 0.0009], ["Ga", 0.8366, 0.6659, 0.0009], ["Ga", 0.8411, 0.1706, 0.0014], ["N", 0.1673, 0.6667, 0.0138], ["N", 0.3346, 0.0071, 0.0103], ["N", 0.1663, 0.1669, 0.0137], ["N", 0.3375, 0.5063, 0.0149], ["N", 0.501, 0.8338, 0.0142], ["N", 0.5022, 0.3359, 0.0127], ["N", 0.6707, 0.6703, 0.0124], ["N", 0.8354, 1.0, 0.0123], ["N", 0.6682, 0.1685, 0.0119], ["N", 0.8372, 0.5019, 0.0147], ["N", 0.0015, 0.8358, 0.013], ["N", 0.0007, 0.3363, 0.0153], ["Ga", 0.167, 0.6645, 0.0541], ["Ga", 0.335, 0.0031, 0.0535], ["Ga", 0.1664, 0.1661, 0.0533], ["Ga", 0.3342, 0.5014, 0.054], ["Ga", 0.5, 0.8323, 0.0536], ["Ga", 0.5001, 0.3337, 0.0531], ["Ga", 0.6667, 0.6671, 0.0532], ["Ga", 0.8338, 0.9997, 0.0529], ["Ga", 0.6676, 0.1674, 0.0531], ["Ga", 0.8343, 0.5001, 0.054], ["Ga", 0.9985, 0.834, 0.0538], ["Ga", 0.0002, 0.3339, 0.0544], ["N", 0.0, 0.5, 0.0666], ["N", 0.1667, 0.8333, 0.0666], ["N", 0.0, 0.0, 0.0666], ["N", 0.1667, 0.3333, 0.0666], ["N", 0.3333, 0.6667, 0.0666], ["N", 0.3333, 0.1667, 0.0666], ["N", 0.5, 0.5, 0.0666], ["N", 0.6667, 0.8333, 0.0666], ["N", 0.5, 0.0, 0.0666], ["N", 0.6667, 0.3333, 0.0666], ["N", 0.8333, 0.6667, 0.0666], ["N", 0.8333, 0.1667, 0.0666], ["Ga", 0.0, 0.5, 0.1068], ["Ga", 0.1667, 0.8333, 0.1068], ["Ga", 0.0, 0.0, 0.1068], ["Ga", 0.1667, 0.3333, 0.1068], ["Ga", 0.3333, 0.6667, 0.1068], ["Ga", 0.3333, 0.1667, 0.1068], ["Ga", 0.5, 0.5, 0.1068], ["Ga", 0.6667, 0.8333, 0.1068], ["Ga", 0.5, 0.0, 0.1068], ["Ga", 0.6667, 0.3333, 0.1068], ["Ga", 0.8333, 0.6667, 0.1068], ["Ga", 0.8333, 0.1667, 0.1068], ["N", 0.1667, 0.6667, 0.12], ["N", 0.3333, 1.0, 0.12], ["N", 0.1667, 0.1667, 0.12], ["N", 0.3333, 0.5, 0.12], ["N", 0.5, 0.8333, 0.12], ["N", 0.5, 0.3333, 0.12], ["N", 0.6667, 0.6667, 0.12], ["N", 0.8333, 1.0, 0.12], ["N", 0.6667, 0.1667, 0.12], ["N", 0.8333, 0.5, 0.12], ["N", 0.0, 0.8333, 0.12], ["N", 1.0, 0.3333, 0.12], ["Ga", 0.1667, 0.6667, 0.1602], ["Ga", 0.3333, 1.0, 0.1602], ["Ga", 0.1667, 0.1667, 0.1602], ["Ga", 0.3333, 0.5, 0.1602], ["Ga", 0.5, 0.8333, 0.1602], ["Ga", 0.5, 0.3333, 0.1602], ["Ga", 0.6667, 0.6667, 0.1602], ["Ga", 0.8333, 1.0, 0.1602], ["Ga", 0.6667, 0.1667, 0.1602], ["Ga", 0.8333, 0.5, 0.1602], ["Ga", 0.0, 0.8333, 0.1602], ["Ga", 1.0, 0.3333, 0.1602], ["N", 0.0, 0.5, 0.1734], ["N", 0.1667, 0.8333, 0.1734], ["N", 0.0, 0.0, 0.1734], ["N", 0.1667, 0.3333, 0.1734], ["N", 0.3333, 0.6667, 0.1734], ["N", 0.3333, 0.1667, 0.1734], ["N", 0.5, 0.5, 0.1734], ["N", 0.6667, 0.8333, 0.1734], ["N", 0.5, 0.0, 0.1734], ["N", 0.6667, 0.3333, 0.1734], ["N", 0.8333, 0.6667, 0.1734], ["N", 0.8333, 0.1667, 0.1734], ["Ga", 0.0, 0.5, 0.2136], ["Ga", 0.1667, 0.8333, 0.2136], ["Ga", 0.0, 0.0, 0.2136], ["Ga", 0.1667, 0.3333, 0.2136], ["Ga", 0.3333, 0.6667, 0.2136], ["Ga", 0.3333, 0.1667, 0.2136], ["Ga", 0.5, 0.5, 0.2136], ["Ga", 0.6667, 0.8333, 0.2136], ["Ga", 0.5, 0.0, 0.2136], ["Ga", 0.6667, 0.3333, 0.2136], ["Ga", 0.8333, 0.6667, 0.2136], ["Ga", 0.8333, 0.1667, 0.2136], ["N", 0.1667, 0.6667, 0.2268], ["N", 0.3333, 1.0, 0.2268], ["N", 0.1667, 0.1667, 0.2268], ["N", 0.3333, 0.5, 0.2268], ["N", 0.5, 0.8333, 0.2268], ["N", 0.5, 0.3333, 0.2268], ["N", 0.6667, 0.6667, 0.2268], ["N", 0.8333, 1.0, 0.2268], ["N", 0.6667, 0.1667, 0.2268], ["N", 0.8333, 0.5, 0.2268], ["N", 0.0, 0.8333, 0.2268], ["N", 1.0, 0.3333, 0.2268], ["H", 0.3333, 1.0, 0.2477], ["H", 0.1667, 0.1667, 0.2477], ["H", 0.3333, 0.5, 0.2477], ["H", 0.5, 0.8333, 0.2477], ["H", 0.6667, 0.6667, 0.2477], ["H", 0.6667, 0.1667, 0.2477], ["H", 0.8333, 0.5, 0.2477], ["H", 0.0, 0.8333, 0.2477], ["H", 1.0, 0.3333, 0.2477], ["O", 0.5592, 0.4054, 0.8006], ["N", 0.1734, 0.3607, 0.9654], ["N", 0.36, 0.4701, 0.8259], ["N", 0.322, 0.4146, 0.917], ["N", 0.7703, 0.6439, 0.7222], ["N", 0.388, 0.0497, 0.664], ["O", 0.1797, 0.3934, 0.8709], ["Ca", 0.1791, 0.0132, 0.6451], ["Ca", 0.8162, 0.3649, 0.6947], ["N", 0.0675, 0.3438, 0.8177], ["Ca", 0.6777, 0.6599, 0.9328], ["O", 0.5656, 0.0228, 0.8188], ["Ca", 0.6732, 0.1704, 0.9433], ["O", 0.851, 0.0749, 0.7787], ["O", 0.9964, 0.9997, 0.6138], ["N", 0.1438, 0.2944, 0.6178], ["Ca", 0.2645, 0.1855, 0.7427], ["Si", 0.3189, 0.3312, 0.6265], ["Si", 0.1667, 0.3156, 0.9011], ["Si", 0.6838, 0.0127, 0.8403], ["Si", 0.4204, 0.5694, 0.7433], ["Ca", 0.8457, 0.8046, 0.6468], ["Ca", 0.8923, 0.872, 0.858], ["Si", 0.8966, 0.6222, 0.7382], ["O", 0.2973, 0.6047, 0.7497], ["Si", 0.6908, 0.7251, 0.7068], ["O", 0.8247, 0.334, 0.8006], ["Si", 0.1979, 0.3505, 0.8389], ["O", 0.0157, 0.7947, 0.6713], ["O", 0.2511, 0.8013, 0.6884], ["O", 0.6842, 0.357, 0.6075], ["O", 0.4117, 0.7506, 0.8181], ["N", 0.3406, 0.197, 0.6173], ["O", 0.1833, 0.8541, 0.6166], ["Ca", 0.604, 0.4474, 0.7514], ["Si", 0.6913, 0.9979, 0.6266], ["Ca", 0.9041, 0.0463, 0.9275], ["Si", 0.0224, 0.3435, 0.9516], ["Ca", 0.5183, 0.6869, 0.846], ["O", 0.6325, 0.6534, 0.6762], ["O", 0.6412, 0.8293, 0.961], ["O", 0.8373, 0.6343, 0.9637], ["Si", 0.9541, 0.8443, 0.7786], ["N", 0.8109, 0.1699, 0.8476], ["N", 0.9701, 0.0837, 0.6616], ["Ca", 0.0649, 0.1322, 0.7988], ["Ca", 0.855, 0.3088, 0.8878], ["N", 0.988, 0.4791, 0.9608], ["Ca", 0.9999, 0.9068, 0.7135], ["N", 0.8355, 0.5118, 0.9155], ["N", 0.3419, 0.6995, 0.9613], ["O", 0.3492, 0.3958, 0.6576], ["O", 0.9537, 0.4931, 0.6156], ["Ca", 0.1751, 0.0123, 0.9321], ["Si", 0.3414, 0.9854, 0.6947], ["Ca", 0.8862, 0.2829, 0.761], ["O", 0.0358, 0.5514, 0.6761], ["N", 0.9479, 0.6938, 0.7697], ["N", 0.0306, 0.3224, 0.9174], ["O", 0.4962, 0.8281, 0.917], ["Si", 0.1857, 0.1123, 0.8689], ["N", 0.1235, 0.1401, 0.8981], ["N", 0.4517, 0.9941, 0.7204], ["Si", 0.8046, 0.4832, 0.6255], ["Si", 0.9068, 0.3181, 0.8289], ["O", 0.4027, 0.4313, 0.7265], ["Ca", 0.3469, 0.8529, 0.6402], ["N", 0.1801, 0.1865, 0.8405], ["O", 0.5795, 0.919, 0.8665], ["O", 0.0946, 0.6244, 0.8884], ["Si", 0.0318, 0.6066, 0.8557], ["O", 0.7025, 0.3634, 0.9626], ["Ca", 0.5187, 0.4144, 0.6862], ["O", 0.2109, 0.9847, 0.8672], ["Si", 0.9696, 0.6598, 0.9012], ["Si", 0.4945, 0.8283, 0.9514], ["Ca", 0.2221, 0.5741, 0.8012], ["O", 0.5883, 0.8813, 0.7772], ["O", 0.4611, 0.2038, 0.7565], ["O", 0.669, 0.8429, 0.6162], ["O", 0.8557, 0.4591, 0.7389], ["O", 0.0439, 0.7087, 0.7193], ["O", 0.6849, 0.9876, 0.6601], ["Si", 0.9916, 0.1362, 0.6282], ["Si", 0.4163, 0.4195, 0.7979], ["O", 0.4463, 0.4737, 0.6108], ["Si", 0.324, 0.3729, 0.9501], ["O", 0.0398, 0.7969, 0.9192], ["O", 0.7419, 0.4296, 0.6561], ["O", 0.0024, 0.8901, 0.8108], ["O", 0.3163, 0.6509, 0.6192], ["Ca", 0.4921, 0.6357, 0.6409], ["N", 0.7395, 0.8361, 0.8967], ["N", 0.791, 0.9007, 0.7022], ["O", 0.9342, 0.6853, 0.8683], ["O", 0.5918, 0.2879, 0.7112], ["O", 0.8765, 0.1957, 0.9629], ["O", 0.2841, 0.286, 0.7831], ["O", 0.5153, 0.9818, 0.9625], ["O", 0.0567, 0.9823, 0.7597], ["O", 0.5521, 0.7034, 0.7262], ["Ca", 0.5421, 0.2015, 0.6368], ["O", 0.8137, 0.6318, 0.6158], ["O", 0.6662, 0.1639, 0.752], ["O", 0.7905, 0.8143, 0.7768], ["N", 0.1133, 0.6759, 0.8267], ["O", 0.4771, 0.496, 0.9629], ["O", 0.324, 0.2224, 0.9596], ["O", 0.3546, 0.904, 0.7844], ["Ca", 0.2648, 0.7943, 0.7429], ["Si", 0.6425, 0.9139, 0.8972], ["Si", 0.8486, 0.5023, 0.9499], ["Ca", 0.6503, 0.9644, 0.7317], ["Ca", 0.5853, 0.2112, 0.7948], ["Si", 0.5396, 0.1585, 0.7335], ["O", 0.229, 0.025, 0.7088], ["Ca", 0.2115, 0.9031, 0.8232], ["Si", 0.4734, 0.8834, 0.7989], ["O", 0.0089, 0.9922, 0.9605], ["Si", 0.8284, 0.0423, 0.6817], ["Si", 0.7449, 0.92, 0.7908], ["O", 0.8261, 0.1611, 0.7013], ["O", 0.5542, 0.0068, 0.6152], ["N", 0.8438, 0.1374, 0.6157], ["O", 0.7222, 0.0754, 0.909], ["Ca", 0.2384, 0.5962, 0.9207], ["Ca", 0.1175, 0.4784, 0.6401], ["N", 0.9055, 0.4417, 0.8499], ["Ca", 0.8671, 0.5574, 0.8098], ["O", 0.4789, 0.5495, 0.7736], ["N", 0.7271, 0.8971, 0.8255], ["Si", 0.0786, 0.7059, 0.6858]]}, "structure_after_r2scan": {"lattice_angstrom": [[9.567, 5.524, 0.0], [-9.567, 5.524, 0.0], [0.0, 0.0, 48.636]], "sites_fractional": [["Ga", 0.9934, 0.4999, 0.5767], ["Ga", 0.1677, 0.8346, 0.5796], ["Ga", 0.9999, 0.997, 0.5753], ["Ga", 0.1605, 0.326, 0.5774], ["Ga", 0.3263, 0.6592, 0.5799], ["Ga", 0.3329, 0.1677, 0.5794], ["Ga", 0.4923, 0.493, 0.5742], ["Ga", 0.6661, 0.8314, 0.5763], ["Ga", 0.5043, 0.9994, 0.5761], ["Ga", 0.6655, 0.3337, 0.5712], ["Ga", 0.831, 0.6629, 0.5769], ["Ga", 0.8351, 0.166, 0.5769], ["N", 0.1643, 0.6654, 0.5652], ["N", 0.3373, 0.0019, 0.5649], ["N", 0.1656, 0.1636, 0.563], ["N", 0.3244, 0.4963, 0.5633], ["N", 0.4955, 0.8269, 0.5648], ["N", 0.4963, 0.3303, 0.5618], ["N", 0.6639, 0.6639, 0.5645], ["N", 0.8313, 0.9963, 0.5628], ["N", 0.6688, 0.1645, 0.5628], ["N", 0.8343, 0.5032, 0.5615], ["N", 0.9984, 0.829, 0.5643], ["N", 0.998, 0.3345, 0.5642], ["Ga", 0.1669, 0.667, 0.5247], ["Ga", 0.3337, 0.001, 0.5245], ["Ga", 0.1674, 0.1669, 0.5235], ["Ga", 0.3309, 0.4998, 0.5236], ["Ga", 0.4985, 0.8316, 0.5241], ["Ga", 0.4979, 0.3321, 0.5226], ["Ga", 0.6669, 0.6666, 0.5236], ["Ga", 0.8334, 0.9996, 0.5232], ["Ga", 0.6671, 0.1653, 0.5229], ["Ga", 0.8349, 0.5017, 0.5223], ["Ga", 0.0004, 0.8327, 0.524], ["Ga", 0.0002, 0.3338, 0.5238], ["N", 0.0, 0.5, 0.5103], ["N", 0.1667, 0.8333, 0.5103], ["N", 0.0, 0.0, 0.5103], ["N", 0.1667, 0.3333, 0.5103], ["N", 0.3333, 0.6667, 0.5103], ["N", 0.3333, 0.1667, 0.5103], ["N", 0.5, 0.5, 0.5103], ["N", 0.6667, 0.8333, 0.5103], ["N", 0.5, 0.0, 0.5103], ["N", 0.6667, 0.3333, 0.5103], ["N", 0.8333, 0.6667, 0.5103], ["N", 0.8333, 0.1667, 0.5103], ["Ga", 0.0, 0.5, 0.4701], ["Ga", 0.1667, 0.8333, 0.4701], ["Ga", 0.0, 0.0, 0.4701], ["Ga", 0.1667, 0.3333, 0.4701], ["Ga", 0.3333, 0.6667, 0.4701], ["Ga", 0.3333, 0.1667, 0.4701], ["Ga", 0.5, 0.5, 0.4701], ["Ga", 0.6667, 0.8333, 0.4701], ["Ga", 0.5, 0.0, 0.4701], ["Ga", 0.6667, 0.3333, 0.4701], ["Ga", 0.8333, 0.6667, 0.4701], ["Ga", 0.8333, 0.1667, 0.4701], ["N", 0.1667, 0.6667, 0.4569], ["N", 0.3333, 1.0, 0.4569], ["N", 0.1667, 0.1667, 0.4569], ["N", 0.3333, 0.5, 0.4569], ["N", 0.5, 0.8333, 0.4569], ["N", 0.5, 0.3333, 0.4569], ["N", 0.6667, 0.6667, 0.4569], ["N", 0.8333, 1.0, 0.4569], ["N", 0.6667, 0.1667, 0.4569], ["N", 0.8333, 0.5, 0.4569], ["N", 0.0, 0.8333, 0.4569], ["N", 1.0, 0.3333, 0.4569], ["Ga", 0.1667, 0.6667, 0.4167], ["Ga", 0.3333, 1.0, 0.4167], ["Ga", 0.1667, 0.1667, 0.4167], ["Ga", 0.3333, 0.5, 0.4167], ["Ga", 0.5, 0.8333, 0.4167], ["Ga", 0.5, 0.3333, 0.4167], ["Ga", 0.6667, 0.6667, 0.4167], ["Ga", 0.8333, 1.0, 0.4167], ["Ga", 0.6667, 0.1667, 0.4167], ["Ga", 0.8333, 0.5, 0.4167], ["Ga", 0.0, 0.8333, 0.4167], ["Ga", 1.0, 0.3333, 0.4167], ["N", 0.0, 0.5, 0.4035], ["N", 0.1667, 0.8333, 0.4035], ["N", 0.0, 0.0, 0.4035], ["N", 0.1667, 0.3333, 0.4035], ["N", 0.3333, 0.6667, 0.4035], ["N", 0.3333, 0.1667, 0.4035], ["N", 0.5, 0.5, 0.4035], ["N", 0.6667, 0.8333, 0.4035], ["N", 0.5, 0.0, 0.4035], ["N", 0.6667, 0.3333, 0.4035], ["N", 0.8333, 0.6667, 0.4035], ["N", 0.8333, 0.1667, 0.4035], ["Ga", 0.0, 0.5, 0.3633], ["Ga", 0.1667, 0.8333, 0.3633], ["Ga", 0.0, 0.0, 0.3633], ["Ga", 0.1667, 0.3333, 0.3633], ["Ga", 0.3333, 0.6667, 0.3633], ["Ga", 0.3333, 0.1667, 0.3633], ["Ga", 0.5, 0.5, 0.3633], ["Ga", 0.6667, 0.8333, 0.3633], ["Ga", 0.5, 0.0, 0.3633], ["Ga", 0.6667, 0.3333, 0.3633], ["Ga", 0.8333, 0.6667, 0.3633], ["Ga", 0.8333, 0.1667, 0.3633], ["N", 0.1667, 0.6667, 0.3501], ["N", 0.3333, 1.0, 0.3501], ["N", 0.1667, 0.1667, 0.3501], ["N", 0.3333, 0.5, 0.3501], ["N", 0.5, 0.8333, 0.3501], ["N", 0.5, 0.3333, 0.3501], ["N", 0.6667, 0.6667, 0.3501], ["N", 0.8333, 1.0, 0.3501], ["N", 0.6667, 0.1667, 0.3501], ["N", 0.8333, 0.5, 0.3501], ["N", 0.0, 0.8333, 0.3501], ["N", 1.0, 0.3333, 0.3501], ["H", 0.3333, 1.0, 0.3292], ["H", 0.1667, 0.1667, 0.3292], ["H", 0.3333, 0.5, 0.3292], ["H", 0.5, 0.8333, 0.3292], ["H", 0.6667, 0.6667, 0.3292], ["H", 0.6667, 0.1667, 0.3292], ["H", 0.8333, 0.5, 0.3292], ["H", 0.0, 0.8333, 0.3292], ["H", 1.0, 0.3333, 0.3292], ["Ga", 0.0019, 0.4995, 0.0], ["Ga", 0.1681, 0.8329, 0.0058], ["Ga", 0.0034, 0.0035, 0.997], ["Ga", 0.1691, 0.3383, 0.0028], ["Ga", 0.3332, 0.6665, 0.9978], ["Ga", 0.3326, 0.1802, 0.9972], ["Ga", 0.5004, 0.5042, 0.0005], ["Ga", 0.6663, 0.8348, 0.9997], ["Ga", 0.5023, 0.9978, 0.0005], ["Ga", 0.6719, 0.3405, 0.0009], ["Ga", 0.8368, 0.6654, 0.0005], ["Ga", 0.8414, 0.1709, 0.0006], ["N", 0.1674, 0.6665, 0.0137], ["N", 0.3356, 0.0074, 0.0103], ["N", 0.1666, 0.1668, 0.0136], ["N", 0.3377, 0.5067, 0.0147], ["N", 0.5013, 0.8343, 0.0141], ["N", 0.5023, 0.3357, 0.0128], ["N", 0.671, 0.6699, 0.0124], ["N", 0.8353, 0.0004, 0.0122], ["N", 0.6692, 0.1686, 0.012], ["N", 0.8376, 0.502, 0.0147], ["N", 0.0016, 0.8354, 0.0129], ["N", 0.0009, 0.3356, 0.0152], ["Ga", 0.167, 0.6646, 0.0538], ["Ga", 0.3352, 0.0032, 0.0532], ["Ga", 0.1663, 0.1661, 0.0531], ["Ga", 0.3342, 0.5016, 0.0537], ["Ga", 0.4999, 0.8324, 0.0534], ["Ga", 0.5, 0.3336, 0.053], ["Ga", 0.6668, 0.6671, 0.0529], ["Ga", 0.8337, 0.9999, 0.0526], ["Ga", 0.6678, 0.1673, 0.0529], ["Ga", 0.8343, 0.5003, 0.0539], ["Ga", 0.9985, 0.8339, 0.0535], ["Ga", 0.0, 0.3337, 0.0542], ["N", 0.0, 0.5, 0.0666], ["N", 0.1667, 0.8333, 0.0666], ["N", 0.0, 0.0, 0.0666], ["N", 0.1667, 0.3333, 0.0666], ["N", 0.3333, 0.6667, 0.0666], ["N", 0.3333, 0.1667, 0.0666], ["N", 0.5, 0.5, 0.0666], ["N", 0.6667, 0.8333, 0.0666], ["N", 0.5, 0.0, 0.0666], ["N", 0.6667, 0.3333, 0.0666], ["N", 0.8333, 0.6667, 0.0666], ["N", 0.8333, 0.1667, 0.0666], ["Ga", 0.0, 0.5, 0.1068], ["Ga", 0.1667, 0.8333, 0.1068], ["Ga", 0.0, 0.0, 0.1068], ["Ga", 0.1667, 0.3333, 0.1068], ["Ga", 0.3333, 0.6667, 0.1068], ["Ga", 0.3333, 0.1667, 0.1068], ["Ga", 0.5, 0.5, 0.1068], ["Ga", 0.6667, 0.8333, 0.1068], ["Ga", 0.5, 0.0, 0.1068], ["Ga", 0.6667, 0.3333, 0.1068], ["Ga", 0.8333, 0.6667, 0.1068], ["Ga", 0.8333, 0.1667, 0.1068], ["N", 0.1667, 0.6667, 0.12], ["N", 0.3333, 1.0, 0.12], ["N", 0.1667, 0.1667, 0.12], ["N", 0.3333, 0.5, 0.12], ["N", 0.5, 0.8333, 0.12], ["N", 0.5, 0.3333, 0.12], ["N", 0.6667, 0.6667, 0.12], ["N", 0.8333, 1.0, 0.12], ["N", 0.6667, 0.1667, 0.12], ["N", 0.8333, 0.5, 0.12], ["N", 0.0, 0.8333, 0.12], ["N", 1.0, 0.3333, 0.12], ["Ga", 0.1667, 0.6667, 0.1602], ["Ga", 0.3333, 1.0, 0.1602], ["Ga", 0.1667, 0.1667, 0.1602], ["Ga", 0.3333, 0.5, 0.1602], ["Ga", 0.5, 0.8333, 0.1602], ["Ga", 0.5, 0.3333, 0.1602], ["Ga", 0.6667, 0.6667, 0.1602], ["Ga", 0.8333, 1.0, 0.1602], ["Ga", 0.6667, 0.1667, 0.1602], ["Ga", 0.8333, 0.5, 0.1602], ["Ga", 0.0, 0.8333, 0.1602], ["Ga", 1.0, 0.3333, 0.1602], ["N", 0.0, 0.5, 0.1734], ["N", 0.1667, 0.8333, 0.1734], ["N", 0.0, 0.0, 0.1734], ["N", 0.1667, 0.3333, 0.1734], ["N", 0.3333, 0.6667, 0.1734], ["N", 0.3333, 0.1667, 0.1734], ["N", 0.5, 0.5, 0.1734], ["N", 0.6667, 0.8333, 0.1734], ["N", 0.5, 0.0, 0.1734], ["N", 0.6667, 0.3333, 0.1734], ["N", 0.8333, 0.6667, 0.1734], ["N", 0.8333, 0.1667, 0.1734], ["Ga", 0.0, 0.5, 0.2136], ["Ga", 0.1667, 0.8333, 0.2136], ["Ga", 0.0, 0.0, 0.2136], ["Ga", 0.1667, 0.3333, 0.2136], ["Ga", 0.3333, 0.6667, 0.2136], ["Ga", 0.3333, 0.1667, 0.2136], ["Ga", 0.5, 0.5, 0.2136], ["Ga", 0.6667, 0.8333, 0.2136], ["Ga", 0.5, 0.0, 0.2136], ["Ga", 0.6667, 0.3333, 0.2136], ["Ga", 0.8333, 0.6667, 0.2136], ["Ga", 0.8333, 0.1667, 0.2136], ["N", 0.1667, 0.6667, 0.2268], ["N", 0.3333, 1.0, 0.2268], ["N", 0.1667, 0.1667, 0.2268], ["N", 0.3333, 0.5, 0.2268], ["N", 0.5, 0.8333, 0.2268], ["N", 0.5, 0.3333, 0.2268], ["N", 0.6667, 0.6667, 0.2268], ["N", 0.8333, 1.0, 0.2268], ["N", 0.6667, 0.1667, 0.2268], ["N", 0.8333, 0.5, 0.2268], ["N", 0.0, 0.8333, 0.2268], ["N", 1.0, 0.3333, 0.2268], ["H", 0.3333, 1.0, 0.2477], ["H", 0.1667, 0.1667, 0.2477], ["H", 0.3333, 0.5, 0.2477], ["H", 0.5, 0.8333, 0.2477], ["H", 0.6667, 0.6667, 0.2477], ["H", 0.6667, 0.1667, 0.2477], ["H", 0.8333, 0.5, 0.2477], ["H", 0.0, 0.8333, 0.2477], ["H", 1.0, 0.3333, 0.2477], ["O", 0.5598, 0.4031, 0.799], ["N", 0.1741, 0.3598, 0.9651], ["N", 0.3655, 0.4752, 0.825], ["N", 0.3267, 0.4187, 0.9171], ["N", 0.7715, 0.6437, 0.7216], ["N", 0.384, 0.0458, 0.6634], ["O", 0.1868, 0.3965, 0.8706], ["Ca", 0.1785, 0.0127, 0.6451], ["Ca", 0.8191, 0.3671, 0.6953], ["N", 0.0729, 0.3453, 0.8176], ["Ca", 0.6778, 0.6599, 0.9323], ["O", 0.5751, 0.0259, 0.8192], ["Ca", 0.6737, 0.1746, 0.9414], ["O", 0.8503, 0.0723, 0.7789], ["O", 0.9975, 0.0008, 0.6135], ["N", 0.1456, 0.295, 0.6175], ["Ca", 0.2631, 0.1867, 0.742], ["Si", 0.3206, 0.3326, 0.6263], ["Si", 0.1723, 0.3195, 0.9009], ["Si", 0.6911, 0.0098, 0.8402], ["Si", 0.4233, 0.5731, 0.743], ["Ca", 0.844, 0.8033, 0.648], ["Ca", 0.8933, 0.8561, 0.8568], ["Si", 0.897, 0.6229, 0.7382], ["O", 0.3006, 0.609, 0.7493], ["Si", 0.6923, 0.7258, 0.7066], ["O", 0.8224, 0.3213, 0.8001], ["Si", 0.2057, 0.3552, 0.8385], ["O", 0.016, 0.7924, 0.671], ["O", 0.2513, 0.7979, 0.6876], ["O", 0.6852, 0.3562, 0.6079], ["O", 0.4076, 0.7548, 0.8188], ["N", 0.3436, 0.199, 0.6173], ["O", 0.1845, 0.8549, 0.6161], ["Ca", 0.6032, 0.445, 0.7508], ["Si", 0.6926, 0.9996, 0.6267], ["Ca", 0.907, 0.0492, 0.9265], ["Si", 0.024, 0.345, 0.9511], ["Ca", 0.5181, 0.6882, 0.8456], ["O", 0.6326, 0.6539, 0.676], ["O", 0.6388, 0.8254, 0.9612], ["O", 0.8367, 0.6325, 0.9634], ["Si", 0.9551, 0.8477, 0.778], ["N", 0.8234, 0.1636, 0.8477], ["N", 0.9727, 0.0852, 0.6613], ["Ca", 0.0676, 0.1347, 0.7989], ["Ca", 0.8599, 0.3058, 0.8866], ["N", 0.9885, 0.4788, 0.961], ["Ca", 0.9994, 0.9021, 0.714], ["N", 0.8338, 0.502, 0.9156], ["N", 0.3405, 0.7034, 0.9609], ["O", 0.3504, 0.3969, 0.6574], ["O", 0.9552, 0.4933, 0.6154], ["Ca", 0.1671, 0.0028, 0.9315], ["Si", 0.3408, 0.9813, 0.6943], ["Ca", 0.885, 0.2771, 0.7606], ["O", 0.0354, 0.5489, 0.6756], ["N", 0.9557, 0.7014, 0.7688], ["N", 0.0358, 0.3267, 0.9171], ["O", 0.4985, 0.8284, 0.9168], ["Si", 0.1698, 0.1067, 0.868], ["N", 0.1279, 0.1444, 0.8984], ["N", 0.4538, 0.9915, 0.7193], ["Si", 0.8065, 0.484, 0.6256], ["Si", 0.9087, 0.3115, 0.8282], ["O", 0.404, 0.4351, 0.7258], ["Ca", 0.3459, 0.8518, 0.6402], ["N", 0.1952, 0.1944, 0.8399], ["O", 0.5841, 0.9178, 0.8664], ["O", 0.0902, 0.6157, 0.887], ["Si", 0.0234, 0.5984, 0.8543], ["O", 0.7028, 0.3617, 0.963], ["Ca", 0.5188, 0.4168, 0.6865], ["O", 0.1533, 0.9566, 0.8654], ["Si", 0.9665, 0.6491, 0.9007], ["Si", 0.4956, 0.8295, 0.951], ["Ca", 0.2236, 0.5743, 0.8009], ["O", 0.587, 0.8791, 0.7773], ["O", 0.4602, 0.2029, 0.7547], ["O", 0.6685, 0.844, 0.6162], ["O", 0.851, 0.4584, 0.7403], ["O", 0.0434, 0.7023, 0.7188], ["O", 0.6883, 0.9908, 0.6601], ["Si", 0.9933, 0.1371, 0.6281], ["Si", 0.4196, 0.4222, 0.797], ["O", 0.4481, 0.4763, 0.6108], ["Si", 0.3248, 0.3721, 0.9499], ["O", 0.0397, 0.7859, 0.919], ["O", 0.7457, 0.4322, 0.6563], ["O", 0.0016, 0.8937, 0.8101], ["O", 0.3154, 0.6496, 0.6187], ["Ca", 0.4904, 0.6355, 0.6414], ["N", 0.7433, 0.8351, 0.8974], ["N", 0.7941, 0.9008, 0.7013], ["O", 0.9229, 0.67, 0.8684], ["O", 0.593, 0.2854, 0.7096], ["O", 0.877, 0.1967, 0.9623], ["O", 0.286, 0.2909, 0.782], ["O", 0.5218, 0.9856, 0.9621], ["O", 0.0569, 0.9873, 0.7592], ["O", 0.5551, 0.7066, 0.7259], ["Ca", 0.5452, 0.2034, 0.6385], ["O", 0.8152, 0.6323, 0.6158], ["O", 0.6654, 0.1622, 0.7509], ["O", 0.7904, 0.8133, 0.7754], ["N", 0.1041, 0.6712, 0.8254], ["O", 0.4774, 0.4941, 0.9631], ["O", 0.3225, 0.2197, 0.9594], ["O", 0.3635, 0.9169, 0.7849], ["Ca", 0.2647, 0.7996, 0.7437], ["Si", 0.6454, 0.9118, 0.897], ["Si", 0.8484, 0.5, 0.9498], ["Ca", 0.6508, 0.9625, 0.7317], ["Ca", 0.579, 0.2035, 0.7936], ["Si", 0.5397, 0.1566, 0.7321], ["O", 0.2286, 0.0177, 0.7093], ["Ca", 0.2047, 0.898, 0.8225], ["Si", 0.477, 0.8874, 0.7995], ["O", 0.0072, 0.9899, 0.9604], ["Si", 0.8321, 0.0446, 0.6817], ["Si", 0.7442, 0.916, 0.7905], ["O", 0.8312, 0.1635, 0.7015], ["O", 0.5554, 0.0085, 0.6152], ["N", 0.8451, 0.1384, 0.6155], ["O", 0.7238, 0.0737, 0.9088], ["Ca", 0.2389, 0.5968, 0.92], ["Ca", 0.1175, 0.4762, 0.6406], ["N", 0.8999, 0.4332, 0.8486], ["Ca", 0.8663, 0.5456, 0.8071], ["O", 0.4835, 0.5528, 0.7729], ["N", 0.7247, 0.8886, 0.825], ["Si", 0.0791, 0.7034, 0.6856]]}, "definitions": "The barrier for holes is the channel's valence edge less the insulator's, and that for electrons is the insulator's conduction edge less the channel's. By our own rule, the glass's valence edge passes over one filled level for every 20 anions, which in oxides usually puts it 0.2 to 0.7 eV under the highest, and with nitrogen can put it further. Its conduction edge passes over up to as many empty levels that are spread over fewer than ten atoms.", "run_times": ["r²SCAN and HSE06 on the channel's crystal (4 atoms): 11 s on 16 vCPUs (Intel Xeon).", "melt, quench and vibrations of the glass with PET-MAD, 6 runs (120 atoms): 1,123 to 2,894 s each on 4 vCPUs (AMD EPYC, Intel Xeon).", "r²SCAN relaxation of the glass in the DFT code, 6 runs (120 atoms): 176 to 477 s each on 16 vCPUs (Intel Xeon).", "levels of the glass in the DFT code, once with HSE06 and twice with dielectric-dependent PBE0, 6 runs (120 atoms): 323 to 515 s each on 16 vCPUs (Intel Xeon).", "melt and quench of the insulator on the channel with PET-MAD, 10 runs (300 atoms): 971 to 1,404 s each on 16 vCPUs (AMD EPYC, Intel Xeon).", "r²SCAN relaxation of the stack in the DFT code, 10 runs (390 atoms): 422 to 1,479 s each on 16 vCPUs (Intel Xeon)."]}